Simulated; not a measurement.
{"formula": "LaNbNi2Sn2", "space_group": "Pmn2_1", "property": "effective masses", "method": {"name": "r²SCAN without spin–orbit coupling or phonons, as the bare bands' conductivity masses, averaged over each edge's carriers at 300 K", "program": "The DFT code and BoltzTraP2 26.3.1", "known_error": "We have no test on the edges of a gap that may lie between d levels, whose masses depend strongly on the functional."}, "notes": ["A carrier's mass is the harmonic mean over directions.", "The distance to the next band is the least at one k-point, among the states within 0.1 eV of the edge.", "Spin–orbit coupling on its heavy atoms can change the masses markedly.", "Coordinates of k are in the reciprocal axes of the conventional cell.", "The remaining notes are on the crystal's structure and ground state.", "In an intermetallic compound, boride, carbide or silicide of a transition metal, the gap in r²SCAN can be too wide as well as too narrow."], "caution": "Some of these results are doubtful; see the notes after them.", "structure": {"cell": {"a": 4.368, "b": 9.066, "c": 6.343}, "sites": [["La", "2a", 0, 0.1169, 0], ["Nb", "2a", 0, 0.6178, 0.0029], ["Ni", "2a", 0, 0.3944, 0.2609], ["Ni", "2a", 0, 0.831, 0.2246], ["Sn", "2a", 0, 0.1569, 0.497], ["Sn", "2a", 0, 0.6123, 0.5137]], "relaxed_in": "r²SCAN", "starting_structure": "a calculated one from the Open Quantum Materials Database"}, "values": {"electron_mass_mₑ": 0.77, "electron_masses_by_direction_mₑ": {"along c": 0.45, "along a": 0.79, "along b": 2.5}, "electron_density_of_states_mass_mₑ": 2.1, "effective_density_of_conduction_states_at_300_K_per_cm3": 7.4e+19, "conduction_bottom_at": "near k = (0.43, 0, 0)", "distance_to_the_next_conduction_band_eV": 0.0, "hole_mass_mₑ": 1.1, "hole_masses_by_direction_mₑ": {"along c": 0.56, "along a": 1.3, "along b": 5.4}, "hole_density_of_states_mass_mₑ": 3.1, "effective_density_of_valence_states_at_300_K_per_cm3": 1.4e+20, "valence_top_at": "near k = (0.17, 0.33, 0)", "distance_to_the_next_valence_band_eV": 0.06}, "ground_state": {"method": "r²SCAN", "program": "dft", "energy_above_hull_meV_per_atom": 52, "magnetic_order": "none"}, "notes_on_the_results": {"notes": ["HSE06 puts the valence top near k = (0.17, 0, 0), so the holes' masses may differ from these."]}, "run_times": {"this_property": ["r²SCAN single point with band energies, 2 runs (12 atoms, 96 k-points): 39 s (bands at 2 k-points) and 58 s (bands at 48 k-points) on 4 vCPUs (Intel Xeon).", "r²SCAN single point with band energies, 5 runs (12 atoms, 96 k-points): from 12 s (bands at 250 k-points) to 62 s (bands at 209 k-points) on 16 vCPUs, summing to 3.6 min.", "BoltzTraP2, band interpolation and Boltzmann transport (12 atoms, 8 bands, 725 irreducible k-points): 31 s on 4 vCPUs (AMD EPYC).", "Together these used 67 vCPU-minutes."]}}